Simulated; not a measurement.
{"formula": "Cs4Y3USe8", "space_group": "R-3m", "property": "electric field gradients and quadrupole couplings", "method": {"name": "r²SCAN+rVV10", "program": "dft", "known_error": "In our tests on 74 crystals, none a known magnet or with a U, 83 quadrupole couplings lay typically 10% from the measured ones, but small ones can be far off, and in four salts with nearly degenerate d orbitals Fe's Mössbauer splittings were mostly 1.6 to 3 times too large."}, "notes": ["The gradients are for atoms at rest. Vzz is the tensor's principal value of largest size. A coupling is the size of eQVzz/h, for the isotope's tabulated quadrupole moment Q (Stone, IAEA, INDC(NDS)-0833, 2021). A site's number counts its element's sites in the structure's order.", "Spin–orbit coupling is left out, which can move the gradients at and beside U. In our tests it moved some heavy elements' by next to nothing, and Bi's in Bi₂Se₃ by over half.", "The gradients are those of the magnetic state, whose order, uneven filling of the orbitals or slight distortion can give a site a gradient or an asymmetry that the structure's symmetry forbids. Where it makes a site's atoms differ, the largest is given. An NQR line leaves out the hyperfine field of that order, which would split it.", "The remaining notes are on the crystal's structure and ground state.", "A partly filled 5f shell has several states in r²SCAN, and a calculation can end in one that is up to 0.1 eV per atom above the lowest, with another gap and another ranking of the magnetic orders.", "The ground state's moments on uranium are the spins alone, without the orbital moments that spin–orbit coupling brings. The real moments on uranium, and their order, may be quite different, or they may vanish.", "r²SCAN puts the filled 5f levels of uranium too high and the empty ones too low, so the real gap may be much wider than r²SCAN's.", "r²SCAN+rVV10 can choose the wrong magnetic order, or give one to a crystal that really has none."], "caution": "The crystal's structure or ground state is in some doubt; see the notes after the results.", "structure": {"cell": {"a": 8.49, "c": 24.981}, "sites": [["Cs", "3a", 0, 0, 0], ["Cs", "9e", 0.5, 0, 0], ["Y", "9d", 0.5, 0, 0.5], ["U", "3b", 0, 0, 0.5], ["Se", "6c", 0, 0, 0.2288], ["Se", "18h", 0.1636, 0.8364, 0.1038]], "relaxed_in": "r²SCAN+rVV10", "starting_structure": "a calculated one from the Alexandria database"}, "values": {"sites": {"Cs1": {"Vzz_1e21_V_per_m2": -15.6, "asymmetry": 0.0, "Vzz_axis": "along c", "isotope": "133Cs", "quadrupole_coupling_size_MHz": 1.29, "highest_NQR_line_MHz": 0.276}, "Cs2": {"Vzz_1e21_V_per_m2": -14.3, "asymmetry": 0.04, "Vzz_axis": "along c", "isotope": "133Cs", "quadrupole_coupling_size_MHz": 1.18, "highest_NQR_line_MHz": 0.254}, "Y": {"Vzz_1e21_V_per_m2": 1.57, "asymmetry": 0.28}, "U": {"Vzz_1e21_V_per_m2": null}, "Se1": {"Vzz_1e21_V_per_m2": -0.95, "asymmetry": 0.0}, "Se2": {"Vzz_1e21_V_per_m2": -2.25, "asymmetry": 0.48}}}, "ground_state": {"method": "r²SCAN+rVV10", "program": "dft", "energy_above_hull_meV_per_atom": 6, "magnetic_order": "ferromagnetic", "kind_of_order_is_decided_in_this_method": false}, "notes_on_the_results": {"notes": ["In 10²¹ V/m², Vzz comes out as +6.78 (asymmetry 0.00) at U. That isn't given as a value, since the f shell may be partly filled, and this calculation can't be relied on for which of its orbitals are filled.", "The remaining notes are on the crystal's structure and ground state.", "The magnetic order is undecided, since the lowest states are too close to rank with confidence."]}, "run_times": {"this_property": ["r²SCAN+rVV10 single point with electric field gradients, 2 runs (16 atoms, spin-polarised): 60 s (432 k-points) and 1.7 min (200 k-points) on 16 vCPUs."]}}